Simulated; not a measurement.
{"formula": "Cu3TaS4", "space_group": "P-43m", "property": "point defect", "of": {"defect": "S vacancy"}, "method": {"name": "HSE06 supercell at one k-point, with the atoms held where r²SCAN left them after a search in PBEsol, and corrected for its size", "program": "VASP 6.6.1, with our DFT code for the band gap and the permittivities, and pydefect 0.10.1 for the correction", "known_error": "Seven anion vacancies' levels were 0.5 eV from measured ones on average."}, "notes": ["Charges from +2 to −2 were calculated, in a supercell of 48 atoms whose images lie 9.5 Å apart. There, at one mean-value k-point, away from Γ, VASP relaxed eleven defect structures with PBEsol, and then, with r²SCAN, the best at each charge that the defect held. A relaxation stops, often at its first step in the second functional, once it is predicted to gain under 4 meV more in the first or 8 meV in the second, and that gain is counted. One that runs out of steps may have up to 50 meV left. The size correction (after Kumagai and Oba) uses a static permittivity of 6.1.", "The remaining notes are on the crystal's structure and ground state.", "r²SCAN puts Cu's and Ag's filled d levels too high, so such a compound's gap is typically 0.6 to 1.1 eV too narrow, and can close."], "caution": "Some of these results are doubtful; see the notes after them.", "structure": {"cell": {"a": 5.493}, "sites": [["Cu", "3c", 0, 0.5, 0.5], ["Ta", "1b", 0.5, 0.5, 0.5], ["S", "4e", 0.2576, 0.2576, 0.2576]], "relaxed_in": "r²SCAN", "starting_structure": "a calculated one from the Materials Project"}, "values": {"host_band_gap_eV": 2.92, "stable_charges": [1, 0, -1], "transition_levels": [{"charges": "+1/0", "above_valence_band_eV": 0.86, "below_conduction_band_eV": 2.06}, {"charges": "0/-1", "above_valence_band_eV": 2.57, "below_conduction_band_eV": 0.35}]}, "ground_state": {"method": "r²SCAN", "program": "our DFT code", "energy_above_hull_meV_per_atom": 0, "magnetic_order": "none"}, "notes_on_the_results": {"notes": ["VASP then ran HSE06 on five of the defect's structures and on the perfect cell, with the atoms held. Those are the states that were stable in r²SCAN or might become so, and the hybrid hasn't tested any other charge. The valence-band top is the perfect cell's highest level, moved by r²SCAN's step from its k-point to the true top, and the gap of 2.9 eV is HSE06's by our DFT code. These values leave out spin–orbit coupling, which narrows the ground state's gap by 0.05 eV.", "As the Fermi level rises through the gap, the defect's charge goes from +1 to 0, then −1. (+1/0) lies 0.86 eV above the valence-band top and 2.06 eV below the conduction-band bottom. (0/−1) lies 2.57 eV above the valence-band top and 0.35 eV below the conduction-band bottom.", "Counting from the valence-band top, the study from r²SCAN's energies, in the same gap, has (+1/0) at 1.08 eV; (0/−1) at 2.39 eV.", "At a charge of +1, with one unpaired electron and 82% of the atoms' spin on one Ta, its nearest Ta (at first 2.31 Å away) moves about 0.05 Å outwards, and its 3 nearest Cu (at first 2.36 Å away) move about 0.4 Å outwards. At a charge of 0, its nearest Ta (at first 2.31 Å away) moves about 0.1 Å outwards, and its 3 nearest Cu (at first 2.36 Å away) move by up to 0.2 Å inwards. At a charge of −1, with one unpaired electron and 52% of the atoms' spin on one Ta, its nearest Ta (at first 2.31 Å away) moves about 0.05 Å outwards, and its 3 nearest Cu (at first 2.36 Å away) move by up to 0.4 Å inwards.", "HSE06 often makes so wide a gap too narrow, by a few tenths of an eV or, in the widest, by over 2 eV, so levels may lie further from one edge or both than is given, and one just inside the true gap may be missed."]}, "run_times": {"this_property": ["Our DFT code, r²SCAN single point (8 atoms, 54 k-points): 5 s on 4 vCPUs (AMD EPYC 9R45).", "Our DFT code, HSE06 single point with band energies (8 atoms, 54 k-points, bands at 4 k-points): 18 s on 16 vCPUs (AMD EPYC).", "Our DFT code, r²SCAN single point with band energies (8 atoms, 108 k-points, bands at 4 k-points): 3 s on 4 vCPUs (AMD EPYC).", "Our DFT code, r²SCAN DFPT Γ-point phonons, permittivity and Born charges with their ground state (8 atoms, 5×5×5 k-mesh, further k-points of its own for the field's response): 19 s on 16 vCPUs (AMD EPYC).", "pydefect, finite-size charge corrections, 17 runs: 2 to 3 s each on 4 vCPUs, summing to 35 s.", "Its runs, timed or not, include those on the perfect crystal, and the semilocal search for the defect's structures."]}}